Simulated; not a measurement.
{"step": "Al(hfac)* → Al* + hfac*", "covered_by": "F*, 15 in the cell, or 8.2 a nm²", "abbreviations": {"hfac": "hexafluoroacetylacetonate, C5HO2F6"}, "face": "θ-CuAl₂(001)", "about": "Part of a network of reactions for the thermal atomic layer deposition of CuAl2 on itself. The slab was cut from the crystal at rev-vdW-DF2's lattice (a = 6.044, c = 4.870 Å), and is 7.1 Å thick, with its lowest 55% of atoms held and Al outermost. In rev-vdW-DF2 it had the lowest surface energy of 29 endings of 9 low-index faces that aren't polar, each in its smallest cell, at chemical potentials midway between those of the film's equilibria with its two neighbouring solids. In rev-vdW-DF2's tests of this slab with Cl, CO and an adatom, a finer k-mesh than the energies' moved an energy of adsorption by up to 0.07 eV (5.8%), a wider cell (where the site was the same) by 0.02 eV (1.8%), and more held layers by 0.10 eV (8.0%), where the percentages are of those energies' mean size. The film is taken to be this form of the crystal, though it may grow in another, or be amorphous.", "method": "Plane-wave PAW DFT in our DFT code. rev-vdW-DF2 made the structures and vibrations, from starts that learned potentials proposed, and r²SCAN+rVV10, optB88-vdW and RPBE are single points on those structures. optB88-vdW is close kin to rev-vdW-DF2, so their agreement shows little. RPBE has no dispersion, so it binds large fragments too weakly, to the slab and to each other. A star marks what is adsorbed. Energies are electronic, with no zero-point energy unless they say so. PET-MAD ran with D3 dispersion. The slab is Al80Cu30, with its lowest 60 atoms held, in a cell of 1.83 nm² by 25 Å, with a dipole correction. Its k-mesh is 2×2 shifted for structures and 3×3 for energies, which are extrapolated from a Gaussian smearing of 0.2 eV. Each energy had a search for lower electronic states. rev-vdW-DF2's also tested for a magnet, and the other methods have spin only where it found one. In a bond or a structure the slab's atoms are marked (s) and the layer's (l), and z is from the slab's highest atom under the layer alone. Atoms count as bonded within 1.22 times the sum of their covalent radii plus 0.1 Å, and hollows of different stacking aren't told apart. Wavenumbers are with the slab held still, so by the reduced mass the stretch of a bond to one of its atoms is too low, by up to about half where that atom is much the lighter. The layer is held still too, so the stretch of a heavy atom's bond to one of its light atoms can be several times too low. The layer's copies are spectators, and whatever the equation names is added to them. Every structure has that same count, which stay whole on the slab but are arranged anew, and its energy is taken against the layer alone, as its own search arranged it, which needn't be the lowest way. What is added can squeeze the spectators into the rest of a small cell, which can cost more than on a wide face at this coverage. Only a metal atom that is added, bare or in a complex, may bond to spectators, and not if one of its ligands is their like. Any other bond to one counts as another species, and so as another step. Whether such a layer would form, or last at a process's temperature, isn't tested here. Each reactant and product is at its lowest found, in a cell of its own with the whole layer.", "the_layer_alone_in_rev-vdW-DF2": {"copies_by_their_bonds": {"F to 2 Al": 11, "F to 1 Al": 4}, "it_rebuilds_the_face": "It moves atoms of the slab by up to about 1.6 Å."}, "search": "The learned potential PET-MAD began 32 scans, tried tops in 80 further arrangements of the spectators, and refined the lowest. DFT tried 1 of its lowest paths, and a lower one may exist. Moves between sites, of the spectators too, are taken to be faster than the step.", "known_errors": ["Against 15 barriers of small molecules on Ru, Rh, Ir and NiAl, derived from measurements (three are those of functionals that match molecular beams, one of them RPBE), the mean absolute error was 0.41 eV (46% of the mean size) in rev-vdW-DF2, 0.50 (55%) in r²SCAN+rVV10, 0.35 (39%) in optB88-vdW and 0.16 (18%) in RPBE. On average rev-vdW-DF2 put the 7 from the gas 0.56 eV (77%) too low, the 5 splittings on the surface 0.29 eV (31%) too low and the 3 recombinations 0.28 eV (22%) too high. In rev-vdW-DF2, 29 differences between them of over 0.2 eV (0.87 on average) were 58% off, and 86% had the right sign. So rev-vdW-DF2 missed our pass mark (0.2 eV and 25%, with differences under 50% off and 85% right in sign). RPBE met it. Trends between faces are barely tested. No measured case had a halogen, a precursor or a large ligand, or was on Mo or a silicide.", "In all 26 whole reactions that were checked against tabulated enthalpies (of metal halides, carbonyls and RuO₄), all four methods put the way from the gaseous precursor to the film too far uphill, by a mean 1.6 to 1.9 eV a molecule (47% to 57% of the mean size). Their spread doesn't show this error, and how it's shared among the steps is unknown.", "That check is of clean faces. Among spectators only two values were checked, water's binding among O on Ru and CO's barrier to burning among O on Rh (with 0.44 of a layer, against the measured 0.5), and the mean absolute error was 0.18 eV (20% of the mean size) in rev-vdW-DF2, 0.33 (37%) in r²SCAN+rVV10, 0.18 (21%) in optB88-vdW and 0.27 (30%) in RPBE. These are too few for a pass.", "A lower arrangement may exist. A fragment that is no step's reactant has seldom had such a start.", "Of 161 random states and tops on covered faces, a search twice as long from another seed found one lower by over 0.1 eV for 29 (18%), by 1.12 eV at most, and only a higher one for 25. It found one for 1 of the 2 that had none.", "In 14 random cases with no spin in the narrower cells, VASP's r²SCAN+rVV10 gave the saddles' heights over their two ends within 0.008 eV of this program's on average (1.0% of their mean size), and 0.04 eV at worst."], "outcome": "The top is a saddle that was converged on DFT's forces, with a negative curvature along its mode. DFT relaxations from its two sides gave the structures before and after it. Those could stop at 0.05 eV/Å, so either may be a shelf and no true minimum.", "top_above_the_reactants_eV": {"covered": {"r²SCAN+rVV10": 1.61, "optB88-vdW": 1.42, "RPBE": 2.03}, "clean": {"r²SCAN+rVV10": 0.3, "optB88-vdW": 0.05, "RPBE": 0.07}}, "top_above_the_products_eV": {"covered": {"r²SCAN+rVV10": 1.63, "RPBE": 1.48}, "clean": {"rev-vdW-DF2": 0.75, "r²SCAN+rVV10": 0.75, "optB88-vdW": 0.83, "RPBE": 0.77}}, "reaction_energy_eV": {"covered": {"rev-vdW-DF2": -0.02, "r²SCAN+rVV10": -0.02, "optB88-vdW": 0.01, "RPBE": 0.54, "range": "0.56 eV, 380% of their mean size (0.03 eV without RPBE)", "signs": "too near zero to tell"}, "clean": {"rev-vdW-DF2": -0.67, "r²SCAN+rVV10": -0.45, "optB88-vdW": -0.78, "RPBE": -0.7}}, "rise_of_the_top_from_the_clean_face_eV": {"r²SCAN+rVV10": 1.23, "optB88-vdW": 1.63, "RPBE": 2.28, "signs": "agree"}, "rates": {"about": "By transition-state theory, at kT/h over the highest in free energy of the top and the two sides, with no tunnelling, diffusion or count of equivalent paths. Where two fragments meet, a constant is per site, and is to be multiplied by both coverages. The adsorbate's atoms vibrate harmonically on a rigid slab, with imaginary modes and those under 50 cm⁻¹ raised to that, which understates the entropy of what is loosely bound. They leave out the layer's own vibrations and the entropy of its arrangements.", "°C": [200, 300, 400], "forward": {"rev-vdW-DF2_zero_point_change_to_the_top_eV": -0.1, "rev-vdW-DF2_prefactor_over_the_top_at_300_°C_per_s": "1.3e+12", "log10_rate_constant_per_s": {"rev-vdW-DF2": [-1.9, 0.6, 2.3], "r²SCAN+rVV10": [-4.0, -1.1, 0.9], "optB88-vdW": [-2.0, 0.6, 2.3], "RPBE": [-8.5, -4.8, -2.3], "range": [6.6, 5.4, 4.6], "range_without_RPBE": [2.1, 1.7, 1.4]}}, "backward": {"rev-vdW-DF2_zero_point_change_to_the_top_eV": -0.08, "rev-vdW-DF2_prefactor_over_the_top_at_300_°C_per_s": "4.2e+12", "log10_rate_constant_per_s": {"rev-vdW-DF2": [-1.9, 0.7, 2.5], "r²SCAN+rVV10": [-4.0, -1.1, 1.0], "optB88-vdW": [-1.6, 0.9, 2.7], "RPBE": [-2.4, 0.2, 2.1], "range": [2.4, 2.0, 1.7], "range_without_RPBE": [2.4, 2.0, 1.7]}}}, "in_rev-vdW-DF2": {"apart": {"Al(hfac)*": "Al to 4 Al and 1 Cu; O to 1 Al; Al to a spectator's F (×2)", "Al*": "Al to 3 Al and 1 Cu; Al to a spectator's F (×2)", "hfac*": "O to 1 Al; C to 1 Al; O to 2 Al"}, "along_the_path": {"before": {"eV_against_the_top_on_the_structures_mesh": -0.17, "parting_Al1–C6_Å": 2.23, "bonded": "Al to 4 Al and 1 Cu; O to 2 Al (×2); C to 1 Al (×2)"}, "top": {"eV_against_the_top_on_the_structures_mesh": 0.0, "parting_Al1–C6_Å": 2.21, "bonded": "Al to 4 Al and 1 Cu; O to 2 Al (×2); C to 1 Al (×2)"}, "after": {"eV_against_the_top_on_the_structures_mesh": -0.77, "parting_Al1–C6_Å": 3.55, "bonded": "Al to 4 Al and 1 Cu; O to 2 Al (×2); C to 1 Al"}}, "at_the_top": {"bonds_to_the_slab_Å": {"Al1–Cu(s)": [2.62], "Al1–Al(s)": [2.65, 2.77, 2.82, 2.9], "O2–Al(s)": [1.88, 1.88], "C3–Al(s)": [2.05], "C6–Al(s)": [2.51], "O7–Al(s)": [1.85, 1.89]}, "own_bonds_Å": {"O2–C3": 1.53, "Al1–C4": 2.31, "C3–C4": 1.47, "Al1–C6": 2.21, "C4–C6": 1.44, "C6–O7": 1.44, "C6–C8": 1.52, "C8–F9": 1.34, "C8–F10": 1.36, "C8–F11": 1.36, "C3–C12": 1.52, "C12–F13": 1.36, "C12–F14": 1.36, "C12–F15": 1.35}, "bader_charge_e": -2.71, "bader_charges_e": {"Al1": 0.71, "O2": -1.38, "C3": -0.15, "C4": -0.28, "C6": 0.01, "O7": -1.42, "C8": 1.75, "F9": -0.62, "F10": -0.63, "F11": -0.61, "C12": 1.73, "F13": -0.65, "F14": -0.63, "F15": -0.62}, "work_function_eV": {"the_layer_alone": 5.08, "with_it": 5.11}, "wavenumbers_cm-1": "42i 39 52 72 78 82 93 134 165 184 195 212 234 249 267 298 316 336 411 428 465 475 507 519 537 555 572 615 657 672 711 752 775 866 954 1058 1062 1080 1097 1134 1179 1204 1218 1375 3046", "to_the_nearest_spectators_Å": ["F13–F(l) 2.64", "F13–F(l) 2.73", "F13–F(l) 2.78"], "structure_Å": "Al1 0.00 0.00 0.65; O2 -1.09 4.08 0.56; C3 -0.03 3.09 1.02; C4 -0.50 1.94 1.80; H5 -0.20 1.86 2.86; C6 -1.68 1.22 1.42; O7 -2.55 1.84 0.44; C8 -2.49 0.67 2.59; F9 -3.59 0.00 2.22; F10 -1.70 -0.16 3.33; F11 -2.90 1.68 3.40; C12 0.94 3.88 1.88; F13 1.38 5.00 1.24; F14 2.04 3.13 2.18; F15 0.40 4.30 3.05; Cu(s) -0.12 0.34 -1.94; Al(s) 2.48 0.27 -0.56; Al(s) 0.17 -2.18 -0.85; Al(s) 0.73 2.35 -0.73; Al(s) -2.35 0.61 -0.93; Al(s) -0.52 5.21 -0.84; Al(s) -2.75 3.61 -0.19; F(l) 2.00 7.56 1.29; F(l) -0.20 6.82 -0.04; F(l) 3.72 5.61 -0.13"}}, "notes": ["Some of the clean face's values are from a cell of another width.", "The two faces' tops are bound in unlike ways, so their difference includes a change of path."], "doubts": ["Some of these results are doubtful; see the notes after them."], "notes_on_the_results": {"doubts": ["Al(hfac)*, with the layer, moves an atom of the slab by about 1.66 Å, so it doesn't simply lie on the face as that was cut.", "Al*, with the layer, moves an atom of the slab by about 1.78 Å, so it doesn't simply lie on the face as that was cut.", "hfac*, with the layer, moves an atom of the slab by about 1.81 Å, so it doesn't simply lie on the face as that was cut.", "In rev-vdW-DF2 1 of 4 starts of hfac* didn't stay as they were. The lowest of those moved an atom of the surface by 2.2 Å, 0.39 eV above the given state.", "hfac* on the clean face moves an atom of the slab by 0.89 Å, so it doesn't simply lie on the face as that was cut.", "The top, with the layer, moves an atom of the slab by about 1.71 Å, so it doesn't simply lie on the face as that was cut."]}, "run_times": ["a search for a fragment's layers with the learned potential PET-MAD (145 atoms): 4,170 s on 16 vCPUs (AMD EPYC).", "anneals by molecular dynamics, and relaxations with a learned potential, and not DFT (125 atoms): 111 s on one shared H100.", "relaxations with a learned potential, and not DFT (125 atoms): 2 s on one shared H100.", "rev-vdW-DF2 relaxation of a slab in our DFT code, 5 runs (125 atoms): 80 to 429 s each on 16 vCPUs (AMD EPYC, Intel Xeon).", "rev-vdW-DF2 single point on a slab in our DFT code, with a search for lower electronic states, 4 runs (125 to 140 atoms): 70 to 448 s each on 16 vCPUs (AMD EPYC, Intel Xeon).", "a search for a fragment's poses with the learned potential PET-MAD (125 atoms): 984 s on 16 vCPUs (AMD EPYC).", "a search for a step's saddles with the learned potential PET-MAD, 2 runs (125 to 140 atoms): 1,810 to 3,479 s each on 16 vCPUs (AMD EPYC, Intel Xeon).", "a search for a fragment's poses among spectators with the learned potential PET-MAD (140 atoms): 1,688 s on 16 vCPUs (AMD EPYC).", "rev-vdW-DF2 search for a saddle and its ends in our DFT code, with the learned potential PET-MAD choosing the steps (140 atoms): 7,064 s on 16 vCPUs (Intel Xeon).", "r²SCAN+rVV10 single point on a slab in our DFT code, with a search for lower electronic states, 2 runs (125 to 140 atoms): 164 to 242 s each on 16 vCPUs (AMD EPYC).", "optB88-vdW single point on a slab in our DFT code, with a search for lower electronic states, 2 runs (125 to 140 atoms): 79 to 104 s each on 16 vCPUs (AMD EPYC).", "RPBE single point on a slab in our DFT code, with a search for lower electronic states, 2 runs (125 to 140 atoms): 71 to 144 s each on 16 vCPUs (AMD EPYC).", "rev-vdW-DF2 force constants of an adsorbate by finite differences in our DFT code, 3 runs (140 atoms): 661 to 1,821 s each on 16 vCPUs (AMD EPYC, Intel Xeon)."]}